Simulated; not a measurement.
{"formula": "CaZn5Ga2", "space_group": "Immm", "property": "Bader charges", "method": {"name": "r²SCAN, with Bader's analysis of the density", "program": "our DFT code", "known_error": "In our tests on over 100 crystals, our DFT code's and VASP's mean charges of an element differed by 0.01 e in the median, and by about 0.3 e at most, in perchlorates, where our DFT code's match a calculation with all the electrons."}, "notes": ["A Bader charge is not an oxidation state: in a salt it's usually smaller, and in an alloy it also counts how the atoms share the space.", "Our own script averages the atoms' charges, and gives any maximum of the density on a bond between two like atoms of a non-metal or metalloid to those atoms.", "Electrons between the atoms, as in an electride, count as an atom's unless the density has a maximum there."], "structure": {"cell": {"a": 4.006, "b": 7.13, "c": 9.739}, "sites": [["Ca", "2a", 0, 0, 0], ["Zn", "2d", 0.5, 0, 0.5], ["Zn", "8l", 0, 0.1832, 0.3638], ["Ga", "4j", 0.5, 0, 0.2451]], "relaxed_in": "r²SCAN", "starting_structure": "a calculated one from the Alexandria database"}, "values": {"mean_charges_e": {"Ca": 1.4, "Zn": -0.1, "Ga": -0.44}, "mean_basin_volumes_Å3": {"Ca": 14.6, "Zn": 17.0, "Ga": 19.8}}, "ground_state": {"method": "r²SCAN", "program": "our DFT code", "energy_above_hull_meV_per_atom": 57, "magnetic_order": "none"}, "run_times": {"this_property": ["Our DFT code, r²SCAN single point with Bader charges (8 atoms, 640 k-points): 29 s on 4 vCPUs (AMD EPYC)."]}}